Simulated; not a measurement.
{"formula": "Li3RuCl8", "space_group": "C222", "property": "effective masses", "method": {"name": "r²SCAN without spin–orbit coupling or phonons, as the bare bands' conductivity masses, averaged over each edge's carriers at 300 K", "program": "The DFT code and BoltzTraP2 26.3.1"}, "notes": ["A carrier's mass is the harmonic mean over directions.", "The distance to the next band is the least at one k-point, among the states within 0.1 eV of the edge.", "The moments are held in their order, which a real crystal may have lost at 300 K. Another order, even of nearly the same energy, can halve or double a heavy mass.", "The remaining notes are on the crystal's structure and ground state.", "r²SCAN can choose the wrong magnetic order, or give one to a crystal that really has none."], "caution": "Some of these results are doubtful; see the notes after them.", "structure": {"cell": {"a": 7.389, "b": 9.924, "c": 7.392}, "sites": [["Li", "2a", 0, 0, 0], ["Li", "4k", 0.25, 0.25, 0.8112], ["Ru", "2d", 0, 0, 0.5], ["Cl", "4g", 0, 0.2412, 0], ["Cl", "4h", 0, 0.2306, 0.5], ["Cl", "8l", 0.2241, 0.0026, 0.7212]], "relaxed_in": "r²SCAN", "starting_structure": "a calculated one from the Alexandria database"}, "values": {"electron_mass_mₑ": 6.2, "electron_masses_by_direction_mₑ": {"along a": 2.8, "along b": 10, "along c": 38}, "electron_density_of_states_mass_mₑ": 4.7, "effective_density_of_conduction_states_at_300_K_per_cm3": 2.5e+20, "distance_to_the_next_conduction_band_of_its_spin_eV": 0.08, "hole_mass_mₑ": 3.2, "hole_masses_by_direction_mₑ": {"along a": 1.2, "along c": 12, "along b": 39}, "hole_density_of_states_mass_mₑ": 6.2, "effective_density_of_valence_states_at_300_K_per_cm3": 3.8e+20, "distance_to_the_next_valence_band_of_its_spin_eV": 0.0}, "ground_state": {"method": "r²SCAN", "program": "dft", "energy_above_hull_meV_per_atom": 48, "magnetic_order": "antiferromagnetic"}, "notes_on_the_results": {"notes": ["The gap of these bands, 0.31 eV, is well under HSE06's, 0.90, so their edges may be other states than the real ones, or have other shapes.", "The magnetic cell is twice as large as the crystal's primitive cell. That folds the bands, so the next band can be the same one, brought from another wavevector.", "The remaining notes are on the crystal's structure and ground state.", "Without a U, the gap in r²SCAN of a compound with moments on an open d shell can be several times too narrow.", "The ground state leaves out spin–orbit coupling, which is strong on Ru, and can change or remove the moments, and with them the order and any gap."], "on_the_method": {"known_error": "We have no test on magnets or on bands as narrow as its electrons' and holes', whose masses depend strongly on the functional, and whose real carriers often hop as small polarons."}}, "run_times": {"this_property": ["r²SCAN single point with band energies, 6 runs (24 atoms, 72 k-points, spin-polarised): from 23 s (bands at 1 k-point) to 4.8 min (bands at 320 k-points) on 16 vCPUs (Intel Xeon), summing to 14 min.", "BoltzTraP2, band interpolation and Boltzmann transport (24 atoms, 14 bands, 391 irreducible k-points): 5 s on 4 vCPUs (AMD EPYC).", "Together these used 3.6 vCPU-hours."]}}